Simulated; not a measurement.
{"material": "amorphous SiO₂/largely crystalline HfO₂ with an oxide layer of 75% Tl and 25% Al", "family": "dipole layers between amorphous silica and largely crystalline hafnia", "design": {"dopant": "Al", "codopant": "Tl", "share": 75}, "added_cations_1e14_per_cm2": {"Al": 1.81, "Tl": 5.44}, "method": "Learned potentials made this structure. NEP89 quenched the two films, and PET-MAD relaxed them, and then, with every mass set to 25 u, melted the middle of the stack at 5000 K, held it at 3200 K for 4.5 ps, cooled it to 1400 K in 9 ps and then to 100 K, and relaxed it. r²SCAN at 500 eV (PAW, Γ point, dipole correction) then relaxed it for up to 12 steps, towards 0.12 eV/Å. Atoms tagged 0 stayed where the potentials put them, and those tagged 2 moved as one body. The undoped stacks' and crystalline oxides' values were calculated beforehand in the DFT code, with the same PAW files. A threshold shift is the vacuum step of a blank, which is the same stack with a layer of HfO₂, less this stack's.", "check_against_measurements": "This method missed its check: for six elements, differences between mean shifts were 0.32 V off, where 0.25 was allowed and predicting no change gives 0.44. That supports a large change's direction, and not its size. The other quantities are unchecked. Measured with Al alone, in other stacks: +40 mV for each 10¹⁴/cm² (Suarez-Segovia et al., IEEE Electron Device Letters), and +0.12 V for 0.56 nm of its oxide (Zheng et al., IEEE Transactions on Electron Devices, 2022). No measured shift was compared for Tl.", "limits": "There is no silicon channel, gate metal or fixed charge, and the layer was put at the interface by hand. The potentials have no explicit long-range electrostatics. PET-MAD's energies favour large dipoles more than r²SCAN's do, so it probably exaggerates differences between layers. The slab's free faces can set its gap. The melt's height is fixed by an assumed volume for each oxide, which the added thickness mostly repeats.", "note": "This is one small glass. Its step scatters from glass to glass by 0.6 to 1.2 V, depending on the layer, so only the mean of many is a prediction. A state's shares are as the DFT code divides it among the atoms, and another division would give other shares.", "zero_of_the_shifts": "The blank only adds HfO₂ to HfO₂, which should shift nothing, yet its vacuum step lies 0.26 ± 0.05 V from that of the stack with no layer, for an unknown cause. So the zero of these shifts is unsure by about that much, and those from the blank were mostly more negative than the measured ones.", "threshold_shift_of_all_cells_V": {"mean": -1.077, "standard_error": 0.091, "cells": 123, "mean_from_the_stack_with_no_layer": -0.815}, "r2SCAN": {"vacuum_step_hafnia_less_silica_eV": -0.98, "slab_gap_eV": 3.534, "highest_filled_state_shares": {"O": 0.59, "Si": 0.01, "Hf": 0.03, "Tl": 0.37, "Al": 0.0}, "lowest_empty_state_shares": {"O": 0.41, "Si": 0.0, "Hf": 0.45, "Tl": 0.13, "Al": 0.0}, "threshold_shift_V": -0.608, "largest_force_left_eV_per_angstrom": 0.061, "dopants": {"Al": {"effective_coordination_number": 4.45, "oxygen_bond_angstrom": 1.795, "share_of_its_oxygens_on_Si": 0.22, "share_of_its_oxygens_on_Hf": 0.78}, "Tl": {"effective_coordination_number": 2.91, "oxygen_bond_angstrom": 2.551, "share_of_its_oxygens_on_Si": 0.27, "share_of_its_oxygens_on_Hf": 0.73}}, "Si_O_Si_bridges": 46, "oxygens_on_one_Si": 4, "O_O_bonds": 0}, "structure_from_the_learned_potentials": {"cell_angstrom": [10.5, 10.5, 29.0], "elements": "O Si O O Si O O O O O O O Si Si O O Si Si O O Si O O O O O O Si Si O Si Si O Si Si Si O Si O O O Si Si O O O O O Si Si O O Si Si O O O O O O Si O O O O Si O O O O Si O O O O Hf O O Hf O O O O O O O Hf O O O O O O Hf O O O O Hf O O O Hf Hf O O Hf Hf O O O O O O O O Hf O Hf O Hf Hf O Hf O Hf O Hf O Hf Hf O Hf O O Hf O Hf Hf O O Hf O Hf Tl O O Tl Al O O Tl O Tl O Tl Tl Al", "tags": "11101010001001110000010010011111101100010101111100010010000101001011001012222211221111222121212211221211112221111112122212222121211121212221121111111111111111", "positions_angstrom": [[4.773, 5.137, 9.998], [1.607, 7.582, 11.666], [9.241, 10.483, 11.837], [10.174, 3.996, 5.294], [6.456, 2.995, 11.474], [6.128, 1.006, 5.772], [6.563, 10.317, 11.718], [4.032, 7.667, 8.395], [0.287, 7.834, 7.609], [8.171, 8.088, 7.959], [4.022, 0.771, 12.0], [9.475, 1.37, 5.685], [5.433, 10.312, 6.666], [3.446, 4.296, 9.636], [9.743, 8.65, 9.97], [8.623, 8.026, 12.43], [9.619, 8.668, 8.359], [2.504, 10.096, 6.927], [2.319, 4.42, 5.672], [2.261, 8.677, 6.125], [0.765, 8.012, 6.065], [6.829, 6.861, 10.025], [1.303, 0.606, 6.554], [10.314, 9.224, 5.454], [6.943, 4.517, 11.216], [5.412, 8.695, 6.348], [7.575, 3.194, 5.596], [4.354, 7.355, 13.113], [4.972, 10.006, 11.705], [2.152, 5.076, 10.17], [5.963, 5.782, 10.86], [7.894, 0.68, 11.321], [10.212, 4.238, 9.923], [4.936, 7.294, 7.091], [3.752, 2.369, 12.032], [0.758, 4.9, 10.978], [6.409, 2.52, 7.898], [6.594, 1.3, 8.959], [6.242, 6.45, 7.538], [0.72, 4.171, 12.388], [8.523, 5.543, 8.517], [9.644, 8.891, 11.593], [10.264, 0.127, 6.338], [7.968, 0.839, 9.694], [5.882, 2.084, 10.224], [0.696, 8.825, 12.184], [5.343, 6.459, 12.178], [4.685, 8.927, 12.866], [9.132, 2.937, 6.002], [0.816, 5.0, 5.926], [6.099, 10.469, 8.149], [2.332, 7.981, 10.304], [6.217, 2.586, 6.273], [9.75, 4.507, 8.391], [2.764, 7.126, 12.708], [9.269, 3.171, 7.606], [0.504, 5.069, 7.524], [4.152, 6.164, 6.214], [0.719, 6.55, 5.362], [4.543, 9.411, 10.268], [3.755, 4.588, 6.445], [3.368, 2.914, 10.526], [2.544, 9.824, 8.519], [3.454, 4.271, 8.009], [0.466, 6.461, 11.38], [7.463, 6.754, 8.531], [4.567, 6.989, 14.643], [7.729, 2.146, 12.026], [3.888, 0.28, 6.525], [4.923, 3.544, 5.946], [3.373, 8.743, 9.384], [9.679, 10.195, 7.801], [1.307, 7.177, 19.871], [2.729, 2.405, 21.686], [0.004, 2.397, 21.881], [4.134, 7.647, 22.176], [2.762, 0.648, 23.637], [8.013, 0.649, 23.638], [2.148, 8.949, 19.426], [1.196, 2.489, 17.822], [10.497, 5.894, 21.886], [8.007, 4.148, 23.652], [9.205, 4.214, 20.065], [6.531, 8.04, 19.513], [2.722, 2.653, 13.209], [0.721, 9.029, 17.982], [9.38, 4.144, 22.177], [2.758, 4.146, 23.647], [0.323, 0.642, 23.696], [2.461, 4.812, 15.034], [2.721, 5.891, 21.689], [6.34, 2.423, 17.94], [7.971, 5.891, 21.691], [10.358, 5.728, 19.443], [7.98, 2.407, 21.691], [0.004, 9.392, 21.878], [3.958, 0.773, 20.06], [3.944, 7.721, 20.139], [1.471, 2.396, 23.269], [8.01, 7.645, 23.642], [0.505, 5.914, 17.461], [5.569, 7.651, 23.706], [7.298, 6.15, 19.621], [10.434, 0.725, 17.94], [8.598, 6.193, 18.12], [6.686, 4.205, 19.615], [4.134, 4.148, 22.176], [6.722, 2.4, 23.273], [5.25, 9.396, 21.885], [3.138, 7.669, 18.019], [9.282, 0.609, 19.995], [8.641, 9.389, 17.77], [9.128, 7.541, 20.084], [3.986, 4.124, 20.014], [5.424, 6.11, 18.456], [0.319, 7.645, 23.701], [5.093, 4.012, 18.305], [5.573, 0.648, 23.699], [9.385, 7.643, 22.174], [5.566, 4.148, 23.705], [7.98, 9.482, 19.621], [4.139, 0.65, 22.173], [2.758, 7.644, 23.644], [6.717, 5.897, 23.277], [5.255, 2.4, 21.884], [7.884, 2.455, 19.451], [5.247, 5.899, 21.89], [9.739, 7.781, 17.222], [2.728, 9.395, 21.688], [2.942, 5.93, 19.403], [1.441, 4.24, 16.756], [9.485, 7.737, 15.374], [1.47, 9.392, 23.269], [3.836, 2.316, 18.024], [7.98, 9.395, 21.689], [2.436, 2.332, 19.488], [0.316, 4.143, 23.703], [9.39, 0.644, 22.171], [6.72, 9.396, 23.271], [0.46, 3.39, 15.187], [10.325, 0.496, 16.04], [1.466, 5.892, 23.273], [5.026, 9.489, 17.794], [5.154, 0.787, 18.498], [8.86, 5.985, 13.644], [1.446, 4.467, 19.572], [6.768, 0.615, 19.663], [4.845, 4.79, 15.267], [1.564, 3.803, 13.864], [3.242, 4.876, 17.612], [9.039, 2.199, 17.924], [7.934, 9.419, 14.537], [5.18, 3.08, 12.471], [1.395, 0.244, 14.295], [1.557, 0.491, 19.356], [8.71, 2.336, 15.377], [2.381, 7.742, 15.695], [4.935, 7.899, 18.584]]}, "structure_after_r2SCAN": {"cell_angstrom": [10.5, 10.5, 29.0], "elements": "O Si O O Si O O O O O O O Si Si O O Si Si O O Si O O O O O O Si Si O Si Si O Si Si Si O Si O O O Si Si O O O O O Si Si O O Si Si O O O O O O Si O O O O Si O O O O Si O O O O Hf O O Hf O O O O O O O Hf O O O O O O Hf O O O O Hf O O O Hf Hf O O Hf Hf O O O O O O O O Hf O Hf O Hf Hf O Hf O Hf O Hf O Hf Hf O Hf O O Hf O Hf Hf O O Hf O Hf Tl O O Tl Al O O Tl O Tl O Tl Tl Al", "tags": "11101010001001110000010010011111101100010101111100010010000101001011001012222211221111222121212211221211112221111112122212222121211121212221121111111111111111", "positions_angstrom": [[4.732, 5.129, 10.015], [1.58, 7.513, 11.61], [9.219, 10.421, 11.843], [10.174, 3.996, 5.294], [6.447, 2.945, 11.466], [6.128, 1.006, 5.772], [6.559, 10.217, 11.67], [4.032, 7.667, 8.395], [0.287, 7.834, 7.609], [8.171, 8.088, 7.959], [4.068, 0.688, 11.997], [9.475, 1.37, 5.685], [5.433, 10.312, 6.666], [3.443, 4.241, 9.633], [9.746, 8.617, 9.966], [8.642, 7.923, 12.4], [9.619, 8.668, 8.359], [2.504, 10.096, 6.927], [2.319, 4.42, 5.672], [2.261, 8.677, 6.125], [0.765, 8.012, 6.065], [6.82, 6.831, 10.022], [1.303, 0.606, 6.554], [10.314, 9.224, 5.454], [6.927, 4.457, 11.157], [5.412, 8.695, 6.348], [7.575, 3.194, 5.596], [4.345, 7.254, 13.121], [4.974, 9.887, 11.746], [2.133, 4.962, 10.206], [5.954, 5.743, 10.848], [7.877, 0.613, 11.318], [10.182, 4.193, 9.908], [4.936, 7.294, 7.091], [3.769, 2.276, 11.972], [0.728, 4.796, 10.986], [6.409, 2.52, 7.898], [6.594, 1.3, 8.959], [6.242, 6.45, 7.538], [0.596, 3.986, 12.344], [8.523, 5.543, 8.517], [9.639, 8.84, 11.594], [10.264, 0.127, 6.338], [7.965, 0.832, 9.696], [5.869, 2.051, 10.217], [0.696, 8.758, 12.169], [5.387, 6.402, 12.196], [4.733, 8.832, 12.948], [9.132, 2.937, 6.002], [0.816, 5.0, 5.926], [6.099, 10.469, 8.149], [2.202, 7.905, 10.195], [6.217, 2.586, 6.273], [9.75, 4.507, 8.391], [2.795, 7.08, 12.581], [9.269, 3.171, 7.606], [0.504, 5.069, 7.524], [4.152, 6.164, 6.214], [0.719, 6.55, 5.362], [4.466, 9.268, 10.348], [3.755, 4.588, 6.445], [3.406, 2.822, 10.459], [2.544, 9.824, 8.519], [3.454, 4.271, 8.009], [0.463, 6.35, 11.416], [7.463, 6.754, 8.531], [4.405, 6.736, 14.618], [7.693, 2.075, 12.039], [3.888, 0.28, 6.525], [4.923, 3.544, 5.946], [3.313, 8.695, 9.384], [9.679, 10.195, 7.801], [0.951, 6.394, 19.74], [2.359, 1.612, 21.538], [-0.367, 1.603, 21.733], [3.763, 6.853, 22.028], [2.391, -0.145, 23.489], [7.643, -0.145, 23.49], [1.794, 8.157, 19.279], [0.848, 1.724, 17.68], [10.127, 5.1, 21.738], [7.637, 3.354, 23.504], [8.848, 3.425, 19.916], [6.163, 7.264, 19.349], [2.712, 2.551, 13.114], [0.364, 8.256, 17.849], [9.01, 3.35, 22.029], [2.387, 3.352, 23.499], [-0.048, -0.152, 23.548], [2.048, 4.537, 15.033], [2.35, 5.098, 21.541], [5.997, 1.635, 17.782], [7.6, 5.098, 21.543], [9.983, 4.954, 19.311], [7.61, 1.614, 21.543], [-0.367, 8.598, 21.73], [3.61, -0.009, 19.902], [3.594, 6.944, 19.994], [1.1, 1.603, 23.121], [7.64, 6.851, 23.494], [0.122, 5.167, 17.332], [5.198, 6.858, 23.558], [6.917, 5.367, 19.477], [10.084, -0.061, 17.81], [8.209, 5.408, 17.979], [6.326, 3.412, 19.478], [3.763, 3.354, 22.028], [6.352, 1.606, 23.126], [4.879, 8.603, 21.737], [2.776, 6.859, 17.875], [8.916, -0.176, 19.858], [8.315, 8.664, 17.646], [8.758, 6.758, 19.932], [3.622, 3.323, 19.873], [5.065, 5.323, 18.315], [-0.052, 6.851, 23.553], [4.75, 3.217, 18.169], [5.203, -0.146, 23.551], [9.015, 6.849, 22.026], [5.196, 3.354, 23.557], [7.608, 8.702, 19.482], [3.769, -0.144, 22.025], [2.388, 6.851, 23.496], [6.347, 5.103, 23.129], [4.884, 1.607, 21.736], [7.525, 1.663, 19.3], [4.876, 5.106, 21.742], [9.374, 7.011, 17.115], [2.357, 8.602, 21.54], [2.593, 5.157, 19.276], [1.15, 3.554, 16.676], [9.113, 7.071, 15.286], [1.099, 8.598, 23.121], [3.489, 1.527, 17.864], [7.609, 8.601, 21.541], [2.09, 1.542, 19.328], [-0.055, 3.35, 23.555], [9.02, -0.15, 22.023], [6.35, 8.603, 23.123], [0.442, 2.614, 15.004], [10.034, -0.223, 15.884], [1.096, 5.098, 23.125], [4.642, 8.704, 17.644], [4.801, -0.004, 18.335], [8.721, 5.688, 13.307], [1.09, 3.706, 19.364], [6.399, -0.175, 19.514], [4.558, 4.482, 15.157], [1.397, 3.465, 13.781], [2.93, 4.074, 17.487], [8.688, 1.408, 17.785], [7.839, 9.032, 14.565], [5.162, 3.036, 12.448], [1.473, 0.053, 14.564], [1.202, -0.292, 19.209], [8.526, 1.779, 15.261], [1.98, 7.118, 15.48], [4.567, 7.117, 18.426]]}, "run_times": ["melt and quench of 2 cells with the learned potential PET-MAD, 64 runs (158 atoms): 2,006 to 5,754 s each on 4 vCPUs (AMD EPYC, Intel Xeon).", "r²SCAN relaxation, 123 runs (158 atoms): 98 to 1,261 s each on 16 vCPUs (AMD EPYC, Intel Xeon).", "HSE06 single point, 4 runs (158 atoms): 378 to 661 s each on 16 vCPUs (AMD EPYC, Intel Xeon)."]}